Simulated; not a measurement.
{"formula": "BaRh2F12", "space_group": "P-1", "property": "band gap and magnetic moments under pressure", "method": {"name": "r²SCAN+rVV10, from cells of slightly less and more volume with the shape and atoms relaxed, at 0 K", "program": "dft", "known_error": "In our tests of r²SCAN on nine mostly stiff crystals without moments, the gap's dE/d ln V was on average 1.0 eV from the measured one and its dE/dP 7 meV per GPa, though a soft crystal's error per GPa can be many times that, and those tests say nothing of a magnet's slopes."}, "notes": ["Its molecules, chains or layers are only weakly bound to one another, so the modulus, and any slope per GPa, is rough.", "The remaining notes are on the crystal's structure and ground state.", "Without a U, the gap in r²SCAN+rVV10 of a compound with moments on an open d shell can be several times too narrow.", "r²SCAN+rVV10 can choose the wrong magnetic order, or give one to a crystal that really has none."], "caution": "Some of these results are doubtful; see the notes after them.", "values": {"gap_slope_with_pressure_meV_per_GPa": -21.7, "gap_slope_with_log_volume_eV": 0.62, "least_direct_gap_slope_with_log_volume_eV": 0.71, "log_moment_slope_with_log_volume": 0.04, "hydrostatic_bulk_modulus_GPa": 28.5}, "structure": {"cell": {"a": 4.837, "b": 4.894, "c": 8.733, "alpha": 92.15, "beta": 101.95, "gamma": 97.28}, "sites": [["Ba", "1a", 0, 0, 0], ["Rh", "2i", 0.3125, 0.3946, 0.7238], ["F", "2i", 0.0444, 0.8254, 0.3061], ["F", "2i", 0.1541, 0.6783, 0.6216], ["F", "2i", 0.2242, 0.5344, 0.9108], ["F", "2i", 0.3326, 0.3762, 0.225], ["F", "2i", 0.3949, 0.2375, 0.5521], ["F", "2i", 0.4629, 0.1116, 0.8507]], "relaxed_in": "r²SCAN+rVV10", "starting_structure": "a calculated one from the Open Quantum Materials Database"}, "ground_state": {"method": "r²SCAN+rVV10", "program": "dft", "energy_above_hull_meV_per_atom": 0, "band_gap_eV": 0.3, "magnetic_order": "antiferromagnetic", "kind_of_order_is_decided_in_this_method": false}, "notes_on_the_results": {"notes": ["With 1% less and more volume (steps of 0.01 in ln V), and the shape and atoms relaxed, in the same magnetic order, the pressure changes by +0.30 and −0.27 GPa, which is a bulk modulus of 28.5 GPa. Each 1% of volume changes a by 0.26%, b by 0.33% and c by 0.41%, and the angles too.", "The r²SCAN+rVV10 gap changes by −6 meV when squeezed and by +6 meV when stretched, so dE/d ln V is 0.62 eV and dE/dP is −21.7 meV per GPa.", "The least direct gap changes by −7 meV when squeezed and by +7 meV when stretched, so its dE/d ln V is 0.71 eV and its dE/dP is −24.9 meV per GPa.", "The integral of the spin density's size, which is 0.28 μB per atom, changes by −0.04% when squeezed and by +0.03% when stretched, so d ln m/d ln V is 0.04.", "A slope of under 1 eV in the volume is within the method's error, so even its sign is unsure.", "The remaining notes are on the crystal's structure and ground state.", "The crystal's relaxation began in space group P1 with 15 atoms in the primitive cell, and ended within 0.03 Å of the higher symmetry of space group P-1.", "The magnetic order is undecided, since the lowest states are too close to rank with confidence.", "The ground state leaves out spin–orbit coupling, which is strong on Rh, and can change or remove the moments, and with them the order and any gap."]}, "run_times": {"this_property": ["r²SCAN+rVV10 relaxation in a fixed cell, 11 runs (30 atoms, 96 k-points, spin-polarised): from 96 s (1 step) to 6.7 min (7 steps) on 16 vCPUs (AMD EPYC), summing to 44 min.", "r²SCAN+rVV10 single point with band energies, 3 runs (30 atoms, 96 k-points, bands at 53 k-points, spin-polarised): 52 to 89 s each on 16 vCPUs (AMD EPYC), summing to 3.5 min.", "Together these used 13 vCPU-hours."]}}